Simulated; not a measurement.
{"material": "amorphous Al₀.₇Lu₀.₃O₀.₉₁N₀.₃₉ on GaN", "family": "amorphous insulators on GaN and silicon carbide", "design": {"channel": "GaN", "host": "Al", "guest": "Lu", "share": 0.3, "nitrogen": 0.3}, "what": "one periodic stack of amorphous Al₀.₇Lu₀.₃O₀.₉₁N₀.₃₉ and GaN(0001), with two interfaces", "formula": "Al37Ga120Lu16H18N143O54", "method": "Quenched from the melt with the learned potential PET-MAD, and partly relaxed in r²SCAN with the channel's inner planes held. The barriers use this stack's line-up, HSE06 edges for the channel, and dielectric-dependent PBE0 edges for the vibrating glass. The channel is two mirrored halves, whose backs are capped with hydrogen and face each other across a gap.", "check_against_measurements": {"summary": "Barriers for holes were compared with 18 photoemission values from three groups, mostly of simple oxides on GaN. A change of insulator within one group's values was 0.63 eV off, against 1.03 eV for predicting no change, but among the metal oxides alone it was hardly better than predicting no change. Barriers for electrons failed the same check (1.6 eV off, no better than no change), and oxynitrides, the interface's own dipole and the other properties are unchecked.", "properties": {"barrier for holes": {"bar": "missed, with an error in a change of 0.63 eV, where 0.5 was allowed and predicting no change gives 1.03", "least_change_taken_as_resolved": "0.65 eV"}}, "failed": {"barrier for electrons": "an error in a change of 1.63 eV, against a bar of 0.50 and 1.60 for predicting no change"}}, "known_limit": "Against 12 measured cases on GaN and SiC, ten of this method's conduction edges were within about 0.8 eV, as often high as low. MgO's was about 3 eV too low, and that of an oxide of Al and Ti 1.5 eV too high. So a change in the barrier for electrons between insulators was no better than predicting none.", "caveats": ["By our own rule, a cell is partly crystallised if its cations' strongest Bragg peak is over half a perfect crystal's. Glassy ones have 0.15 to 0.4 of it, and some lie between.", "The hybrid's gaps of these glasses can miss those of real films by about 2 eV either way. Silica's is 9.9 eV against a measured 8.9 (Afanas'ev and Stesmans, 2000), and MgO's barriers on GaN are 2.3 eV for holes and 0.1 for electrons, against a measured 1.2 and 2.8 (Supardan and colleagues, 2019)."], "against_photoemission": "This very pair wasn't compared. In the check's Al₂O₃ on GaN, the insulator's conduction edge over the channel's valence edge is 0.13 eV above the median of 3 series of measurements (whose values span 0.8 eV), and the barrier for holes is within 0.1 eV of the median of 2 series of measurements (whose values span 0.8 eV). Nitrogen moves the valence edge, and this design may miss by another amount.", "quench_ps": 13.8, "partly_crystallised": false, "strongest_bragg_peak_of_the_cations": 0.328, "barriers_ev": {"electrons": 1.615, "holes": 0.155}, "r2scan_gap_at_one_k_point_ev": 1.388, "largest_force_left_ev_angstrom": 0.045, "structure_from_learned_potential": {"lattice_angstrom": [[9.567, 5.524, 0.0], [-9.567, 5.524, 0.0], [0.0, 0.0, 46.168]], "sites_fractional": [["Ga", 0.9948, 0.4969, 0.607], ["Ga", 0.1648, 0.8363, 0.6014], ["Ga", 0.9986, 0.0041, 0.6037], ["Ga", 0.1634, 0.3339, 0.6063], ["Ga", 0.3311, 0.6689, 0.6089], ["Ga", 0.33, 0.1717, 0.6079], ["Ga", 0.4976, 0.5037, 0.608], ["Ga", 0.6612, 0.8329, 0.6082], ["Ga", 0.5002, 0.0006, 0.6094], ["Ga", 0.6576, 0.334, 0.607], ["Ga", 0.8324, 0.6694, 0.6078], ["Ga", 0.8324, 0.1696, 0.611], ["N", 0.1635, 0.6677, 0.5937], ["N", 0.3322, 0.0052, 0.5948], ["N", 0.1673, 0.1711, 0.5923], ["N", 0.3308, 0.5019, 0.5941], ["N", 0.4952, 0.8316, 0.593], ["N", 0.4942, 0.3363, 0.5936], ["N", 0.6659, 0.667, 0.5942], ["N", 0.8285, 0.0017, 0.5938], ["N", 0.6645, 0.1698, 0.5944], ["N", 0.8286, 0.5007, 0.5942], ["N", 0.9975, 0.834, 0.5923], ["N", 0.9966, 0.3322, 0.5934], ["Ga", 0.167, 0.6655, 0.5509], ["Ga", 0.3356, 0.0023, 0.5512], ["Ga", 0.1676, 0.168, 0.5505], ["Ga", 0.3334, 0.5005, 0.5516], ["Ga", 0.4995, 0.833, 0.5516], ["Ga", 0.4996, 0.3342, 0.5513], ["Ga", 0.6664, 0.6669, 0.5517], ["Ga", 0.8312, 0.0006, 0.5516], ["Ga", 0.6671, 0.1669, 0.5522], ["Ga", 0.8325, 0.4999, 0.5516], ["Ga", 0.9985, 0.8328, 0.55], ["Ga", 0.9986, 0.3318, 0.5514], ["N", 0.0, 0.5, 0.5376], ["N", 0.1667, 0.8333, 0.5376], ["N", 0.0, 0.0, 0.5376], ["N", 0.1667, 0.3333, 0.5376], ["N", 0.3333, 0.6667, 0.5376], ["N", 0.3333, 0.1667, 0.5376], ["N", 0.5, 0.5, 0.5376], ["N", 0.6667, 0.8333, 0.5376], ["N", 0.5, 0.0, 0.5376], ["N", 0.6667, 0.3333, 0.5376], ["N", 0.8333, 0.6667, 0.5376], ["N", 0.8333, 0.1667, 0.5376], ["Ga", 0.0, 0.5, 0.4952], ["Ga", 0.1667, 0.8333, 0.4952], ["Ga", 0.0, 0.0, 0.4952], ["Ga", 0.1667, 0.3333, 0.4952], ["Ga", 0.3333, 0.6667, 0.4952], ["Ga", 0.3333, 0.1667, 0.4952], ["Ga", 0.5, 0.5, 0.4952], ["Ga", 0.6667, 0.8333, 0.4952], ["Ga", 0.5, 0.0, 0.4952], ["Ga", 0.6667, 0.3333, 0.4952], ["Ga", 0.8333, 0.6667, 0.4952], ["Ga", 0.8333, 0.1667, 0.4952], ["N", 0.1667, 0.6667, 0.4814], ["N", 0.3333, 1.0, 0.4814], ["N", 0.1667, 0.1667, 0.4814], ["N", 0.3333, 0.5, 0.4814], ["N", 0.5, 0.8333, 0.4814], ["N", 0.5, 0.3333, 0.4814], ["N", 0.6667, 0.6667, 0.4814], ["N", 0.8333, 1.0, 0.4814], ["N", 0.6667, 0.1667, 0.4814], ["N", 0.8333, 0.5, 0.4814], ["N", 0.0, 0.8333, 0.4814], ["N", 1.0, 0.3333, 0.4814], ["Ga", 0.1667, 0.6667, 0.439], ["Ga", 0.3333, 1.0, 0.439], ["Ga", 0.1667, 0.1667, 0.439], ["Ga", 0.3333, 0.5, 0.439], ["Ga", 0.5, 0.8333, 0.439], ["Ga", 0.5, 0.3333, 0.439], ["Ga", 0.6667, 0.6667, 0.439], ["Ga", 0.8333, 1.0, 0.439], ["Ga", 0.6667, 0.1667, 0.439], ["Ga", 0.8333, 0.5, 0.439], ["Ga", 0.0, 0.8333, 0.439], ["Ga", 1.0, 0.3333, 0.439], ["N", 0.0, 0.5, 0.4251], ["N", 0.1667, 0.8333, 0.4251], ["N", 0.0, 0.0, 0.4251], ["N", 0.1667, 0.3333, 0.4251], ["N", 0.3333, 0.6667, 0.4251], ["N", 0.3333, 0.1667, 0.4251], ["N", 0.5, 0.5, 0.4251], ["N", 0.6667, 0.8333, 0.4251], ["N", 0.5, 0.0, 0.4251], ["N", 0.6667, 0.3333, 0.4251], ["N", 0.8333, 0.6667, 0.4251], ["N", 0.8333, 0.1667, 0.4251], ["Ga", 0.0, 0.5, 0.3827], ["Ga", 0.1667, 0.8333, 0.3827], ["Ga", 0.0, 0.0, 0.3827], ["Ga", 0.1667, 0.3333, 0.3827], ["Ga", 0.3333, 0.6667, 0.3827], ["Ga", 0.3333, 0.1667, 0.3827], ["Ga", 0.5, 0.5, 0.3827], ["Ga", 0.6667, 0.8333, 0.3827], ["Ga", 0.5, 0.0, 0.3827], ["Ga", 0.6667, 0.3333, 0.3827], ["Ga", 0.8333, 0.6667, 0.3827], ["Ga", 0.8333, 0.1667, 0.3827], ["N", 0.1667, 0.6667, 0.3688], ["N", 0.3333, 1.0, 0.3688], ["N", 0.1667, 0.1667, 0.3688], ["N", 0.3333, 0.5, 0.3688], ["N", 0.5, 0.8333, 0.3688], ["N", 0.5, 0.3333, 0.3688], ["N", 0.6667, 0.6667, 0.3688], ["N", 0.8333, 1.0, 0.3688], ["N", 0.6667, 0.1667, 0.3688], ["N", 0.8333, 0.5, 0.3688], ["N", 0.0, 0.8333, 0.3688], ["N", 1.0, 0.3333, 0.3688], ["H", 0.3333, 1.0, 0.3468], ["H", 0.1667, 0.1667, 0.3468], ["H", 0.3333, 0.5, 0.3468], ["H", 0.5, 0.8333, 0.3468], ["H", 0.6667, 0.6667, 0.3468], ["H", 0.6667, 0.1667, 0.3468], ["H", 0.8333, 0.5, 0.3468], ["H", 0.0, 0.8333, 0.3468], ["H", 1.0, 0.3333, 0.3468], ["Ga", 0.016, 0.5007, 0.0024], ["Ga", 0.1651, 0.8222, 0.9985], ["Ga", 0.0071, 0.0027, 0.001], ["Ga", 0.1761, 0.3318, 0.0049], ["Ga", 0.3443, 0.6719, 0.999], ["Ga", 0.3364, 0.1606, 0.9986], ["Ga", 0.504, 0.4997, 0.0027], ["Ga", 0.6755, 0.838, 0.9989], ["Ga", 0.5008, 0.0009, 0.0019], ["Ga", 0.6687, 0.333, 0.9989], ["Ga", 0.8384, 0.6684, 0.9999], ["Ga", 0.8397, 0.1703, 0.998], ["N", 0.1785, 0.6697, 0.0153], ["N", 0.3302, 0.9931, 0.0139], ["N", 0.1737, 0.162, 0.0158], ["N", 0.3405, 0.5064, 0.0146], ["N", 0.5088, 0.8361, 0.0136], ["N", 0.5016, 0.3295, 0.0139], ["N", 0.6739, 0.6706, 0.0141], ["N", 0.839, 0.0028, 0.0134], ["N", 0.6713, 0.1683, 0.0132], ["N", 0.8415, 0.5004, 0.0117], ["N", 0.0044, 0.833, 0.0131], ["N", 0.0042, 0.3293, 0.0153], ["Ga", 0.169, 0.6682, 0.0568], ["Ga", 0.3322, 0.9991, 0.056], ["Ga", 0.1678, 0.165, 0.0572], ["Ga", 0.3345, 0.5021, 0.0569], ["Ga", 0.5011, 0.8332, 0.0561], ["Ga", 0.4996, 0.3316, 0.0562], ["Ga", 0.6682, 0.6682, 0.0564], ["Ga", 0.8339, 0.0007, 0.0559], ["Ga", 0.6679, 0.1672, 0.0559], ["Ga", 0.834, 0.4999, 0.0557], ["Ga", 0.0011, 0.8335, 0.056], ["Ga", 0.9995, 0.3319, 0.057], ["N", 0.0, 0.5, 0.0701], ["N", 0.1667, 0.8333, 0.0701], ["N", 0.0, 0.0, 0.0701], ["N", 0.1667, 0.3333, 0.0701], ["N", 0.3333, 0.6667, 0.0701], ["N", 0.3333, 0.1667, 0.0701], ["N", 0.5, 0.5, 0.0701], ["N", 0.6667, 0.8333, 0.0701], ["N", 0.5, 0.0, 0.0701], ["N", 0.6667, 0.3333, 0.0701], ["N", 0.8333, 0.6667, 0.0701], ["N", 0.8333, 0.1667, 0.0701], ["Ga", 0.0, 0.5, 0.1125], ["Ga", 0.1667, 0.8333, 0.1125], ["Ga", 0.0, 0.0, 0.1125], ["Ga", 0.1667, 0.3333, 0.1125], ["Ga", 0.3333, 0.6667, 0.1125], ["Ga", 0.3333, 0.1667, 0.1125], ["Ga", 0.5, 0.5, 0.1125], ["Ga", 0.6667, 0.8333, 0.1125], ["Ga", 0.5, 0.0, 0.1125], ["Ga", 0.6667, 0.3333, 0.1125], ["Ga", 0.8333, 0.6667, 0.1125], ["Ga", 0.8333, 0.1667, 0.1125], ["N", 0.1667, 0.6667, 0.1264], ["N", 0.3333, 1.0, 0.1264], ["N", 0.1667, 0.1667, 0.1264], ["N", 0.3333, 0.5, 0.1264], ["N", 0.5, 0.8333, 0.1264], ["N", 0.5, 0.3333, 0.1264], ["N", 0.6667, 0.6667, 0.1264], ["N", 0.8333, 1.0, 0.1264], ["N", 0.6667, 0.1667, 0.1264], ["N", 0.8333, 0.5, 0.1264], ["N", 0.0, 0.8333, 0.1264], ["N", 1.0, 0.3333, 0.1264], ["Ga", 0.1667, 0.6667, 0.1688], ["Ga", 0.3333, 1.0, 0.1688], ["Ga", 0.1667, 0.1667, 0.1688], ["Ga", 0.3333, 0.5, 0.1688], ["Ga", 0.5, 0.8333, 0.1688], ["Ga", 0.5, 0.3333, 0.1688], ["Ga", 0.6667, 0.6667, 0.1688], ["Ga", 0.8333, 1.0, 0.1688], ["Ga", 0.6667, 0.1667, 0.1688], ["Ga", 0.8333, 0.5, 0.1688], ["Ga", 0.0, 0.8333, 0.1688], ["Ga", 1.0, 0.3333, 0.1688], ["N", 0.0, 0.5, 0.1826], ["N", 0.1667, 0.8333, 0.1826], ["N", 0.0, 0.0, 0.1826], ["N", 0.1667, 0.3333, 0.1826], ["N", 0.3333, 0.6667, 0.1826], ["N", 0.3333, 0.1667, 0.1826], ["N", 0.5, 0.5, 0.1826], ["N", 0.6667, 0.8333, 0.1826], ["N", 0.5, 0.0, 0.1826], ["N", 0.6667, 0.3333, 0.1826], ["N", 0.8333, 0.6667, 0.1826], ["N", 0.8333, 0.1667, 0.1826], ["Ga", 0.0, 0.5, 0.225], ["Ga", 0.1667, 0.8333, 0.225], ["Ga", 0.0, 0.0, 0.225], ["Ga", 0.1667, 0.3333, 0.225], ["Ga", 0.3333, 0.6667, 0.225], ["Ga", 0.3333, 0.1667, 0.225], ["Ga", 0.5, 0.5, 0.225], ["Ga", 0.6667, 0.8333, 0.225], ["Ga", 0.5, 0.0, 0.225], ["Ga", 0.6667, 0.3333, 0.225], ["Ga", 0.8333, 0.6667, 0.225], ["Ga", 0.8333, 0.1667, 0.225], ["N", 0.1667, 0.6667, 0.2389], ["N", 0.3333, 1.0, 0.2389], ["N", 0.1667, 0.1667, 0.2389], ["N", 0.3333, 0.5, 0.2389], ["N", 0.5, 0.8333, 0.2389], ["N", 0.5, 0.3333, 0.2389], ["N", 0.6667, 0.6667, 0.2389], ["N", 0.8333, 1.0, 0.2389], ["N", 0.6667, 0.1667, 0.2389], ["N", 0.8333, 0.5, 0.2389], ["N", 0.0, 0.8333, 0.2389], ["N", 1.0, 0.3333, 0.2389], ["H", 0.3333, 1.0, 0.261], ["H", 0.1667, 0.1667, 0.261], ["H", 0.3333, 0.5, 0.261], ["H", 0.5, 0.8333, 0.261], ["H", 0.6667, 0.6667, 0.261], ["H", 0.6667, 0.1667, 0.261], ["H", 0.8333, 0.5, 0.261], ["H", 0.0, 0.8333, 0.261], ["H", 1.0, 0.3333, 0.261], ["O", 0.8427, 0.3156, 0.7127], ["Lu", 0.2935, 0.5418, 0.727], ["Al", 0.5185, 0.2592, 0.8053], ["Al", 0.0025, 0.5111, 0.8921], ["Lu", 0.4642, 0.728, 0.7943], ["O", 0.6285, 0.346, 0.6476], ["Al", 0.4835, 0.3487, 0.6649], ["O", 0.4791, 0.3312, 0.7019], ["N", 0.934, 0.4614, 0.763], ["O", 0.4716, 0.9826, 0.9618], ["O", 0.8397, 0.3499, 0.8776], ["N", 0.326, 0.3709, 0.7499], ["Al", 0.1793, 0.8366, 0.8824], ["Al", 0.1492, 0.4807, 0.6614], ["O", 0.0623, 0.054, 0.7827], ["N", 0.3219, 0.9339, 0.9068], ["Lu", 0.7816, 0.2336, 0.7591], ["N", 0.1031, 0.7311, 0.7938], ["Al", 0.9927, 0.6507, 0.6615], ["N", 0.2512, 0.5737, 0.7761], ["Al", 0.5388, 0.884, 0.9438], ["O", 0.1079, 0.4295, 0.699], ["O", 0.0872, 0.6573, 0.8689], ["O", 0.5665, 0.7557, 0.7557], ["Al", 0.2061, 0.6461, 0.9426], ["O", 0.0879, 0.3028, 0.8654], ["Al", 0.339, 0.8279, 0.6647], ["O", 0.3724, 0.8816, 0.701], ["O", 0.9208, 0.529, 0.9236], ["O", 0.5231, 0.2718, 0.7664], ["Lu", 0.8544, 0.8772, 0.67], ["N", 0.2051, 0.2609, 0.9115], ["Al", 0.6577, 0.2925, 0.8627], ["Al", 0.8572, 0.0157, 0.9438], ["N", 0.1539, 0.7849, 0.9563], ["O", 0.1527, 0.3265, 0.6479], ["O", 0.8756, 0.7022, 0.6477], ["O", 0.9575, 0.1834, 0.7464], ["Al", 0.4302, 0.0507, 0.7623], ["O", 0.6739, 0.7996, 0.8815], ["O", 0.254, 0.8993, 0.8462], ["Al", 0.0672, 0.4751, 0.7899], ["O", 0.099, 0.3243, 0.7978], ["N", 0.9474, 0.7686, 0.8373], ["O", 0.0037, 0.4864, 0.8245], ["N", 0.6532, 0.8234, 0.6492], ["Al", 0.0686, 0.1501, 0.8845], ["Al", 0.1845, 0.1645, 0.946], ["O", 0.3256, 0.2102, 0.6482], ["N", 0.9041, 0.0332, 0.9049], ["O", 0.3897, 0.8634, 0.7663], ["O", 0.6631, 0.538, 0.7374], ["O", 0.3991, 0.5012, 0.8719], ["O", 0.1593, 0.7999, 0.6647], ["N", 0.1609, 0.5171, 0.9095], ["O", 0.4943, 0.5083, 0.65], ["O", 0.9441, 0.7276, 0.7425], ["Al", 0.585, 0.6172, 0.8807], ["O", 0.0753, 0.0355, 0.8586], ["N", 0.9959, 0.4964, 0.648], ["O", 0.2756, 0.0223, 0.7436], ["O", 0.9051, 0.5655, 0.6954], ["Al", 0.7663, 0.6811, 0.8232], ["N", 0.6842, 0.8459, 0.9556], ["O", 0.4628, 0.6704, 0.701], ["O", 0.5246, 0.8977, 0.8234], ["Lu", 0.9012, 0.8505, 0.8769], ["Al", 0.4911, 0.6636, 0.6638], ["Al", 0.2814, 0.423, 0.7847], ["Lu", 0.0698, 0.3397, 0.9416], ["O", 0.3804, 0.713, 0.9559], ["O", 0.1002, 0.5086, 0.967], ["Al", 0.7299, 0.9779, 0.8887], ["Lu", 0.7491, 0.7477, 0.7583], ["Lu", 0.1749, 0.1447, 0.7402], ["O", 0.779, 0.0527, 0.8541], ["N", 0.1607, 0.6601, 0.729], ["N", 0.079, 0.1028, 0.6974], ["N", 0.817, 0.1284, 0.7988], ["O", 0.0246, 0.8078, 0.9044], ["N", 0.3172, 0.6501, 0.6508], ["N", 0.3263, 0.1359, 0.9565], ["O", 0.4035, 0.2857, 0.8265], ["O", 0.6755, 0.3113, 0.8249], ["O", 0.0283, 0.018, 0.6424], ["Al", 0.0407, 0.6649, 0.8316], ["O", 0.5309, 0.5158, 0.9636], ["Al", 0.2199, 0.7204, 0.7664], ["Lu", 0.914, 0.2717, 0.839], ["O", 0.534, 0.1007, 0.8588], ["Al", 0.1543, 0.1666, 0.6616], ["Al", 0.7122, 0.9711, 0.8204], ["O", 0.8364, 0.6911, 0.9583], ["Al", 0.4995, 0.3792, 0.7389], ["N", 0.621, 0.0157, 0.9127], ["Al", 0.3089, 0.963, 0.9452], ["Al", 0.4282, 0.9805, 0.8323], ["Al", 0.936, 0.6273, 0.7735], ["Al", 0.6584, 0.9931, 0.6614], ["O", 0.7927, 0.7698, 0.7083], ["Lu", 0.9313, 0.1797, 0.7007], ["N", 0.6438, 0.5587, 0.8497], ["N", 0.492, 0.9756, 0.6489], ["Al", 0.9945, 0.4915, 0.7228], ["O", 0.7139, 0.8122, 0.8092], ["O", 0.5771, 0.2564, 0.9002], ["Lu", 0.7486, 0.2618, 0.9288], ["N", 0.8156, 0.1657, 0.6522], ["Lu", 0.5376, 0.8869, 0.7249], ["Lu", 0.1766, 0.8485, 0.7138], ["Lu", 0.793, 0.3371, 0.6692], ["Al", 0.4612, 0.4534, 0.8386], ["Al", 0.9773, 0.1524, 0.7833], ["O", 0.6504, 0.3257, 0.9586], ["Lu", 0.1237, 0.9596, 0.8187], ["Al", 0.8125, 0.6275, 0.7159], ["O", 0.7233, 0.9916, 0.6979], ["N", 0.8562, 0.1794, 0.9566], ["Al", 0.2326, 0.4197, 0.8889], ["O", 0.4157, 0.0689, 0.8016], ["O", 0.6241, 0.5731, 0.9142], ["O", 0.209, 0.3141, 0.9666], ["O", 0.7867, 0.6237, 0.7891], ["O", 0.0151, 0.0293, 0.9599], ["Al", 0.6677, 0.6679, 0.9471], ["Lu", 0.4976, 0.3475, 0.9343], ["Al", 0.9783, 0.7036, 0.9367], ["O", 0.4155, 0.5237, 0.8096], ["O", 0.5863, 0.0835, 0.7446], ["Al", 0.4946, 0.055, 0.8954]]}, "structure_after_r2scan": {"lattice_angstrom": [[9.567, 5.524, 0.0], [-9.567, 5.524, 0.0], [0.0, 0.0, 46.168]], "sites_fractional": [["Ga", 0.9939, 0.4948, 0.6075], ["Ga", 0.164, 0.8344, 0.6025], ["Ga", 0.9978, 0.002, 0.6042], ["Ga", 0.1631, 0.3317, 0.6066], ["Ga", 0.3304, 0.6661, 0.6092], ["Ga", 0.3292, 0.1695, 0.608], ["Ga", 0.4967, 0.5009, 0.6082], ["Ga", 0.6599, 0.8294, 0.6086], ["Ga", 0.4993, 0.9979, 0.6098], ["Ga", 0.6571, 0.3317, 0.607], ["Ga", 0.8318, 0.6673, 0.6082], ["Ga", 0.8311, 0.167, 0.6113], ["N", 0.1629, 0.6662, 0.5939], ["N", 0.3313, 0.0031, 0.5949], ["N", 0.1665, 0.169, 0.5924], ["N", 0.3305, 0.4998, 0.5941], ["N", 0.4945, 0.8291, 0.5931], ["N", 0.4936, 0.3342, 0.5935], ["N", 0.6652, 0.6643, 0.5943], ["N", 0.8276, 0.999, 0.594], ["N", 0.6636, 0.1678, 0.5944], ["N", 0.8281, 0.4989, 0.5942], ["N", 0.9971, 0.8323, 0.5926], ["N", 0.9963, 0.3304, 0.5936], ["Ga", 0.1669, 0.6655, 0.5512], ["Ga", 0.3352, 0.0019, 0.5516], ["Ga", 0.1675, 0.1679, 0.5508], ["Ga", 0.3333, 0.5004, 0.5518], ["Ga", 0.4994, 0.8327, 0.5518], ["Ga", 0.4994, 0.334, 0.5514], ["Ga", 0.6664, 0.6668, 0.5519], ["Ga", 0.831, 0.0003, 0.552], ["Ga", 0.6669, 0.1665, 0.5524], ["Ga", 0.8325, 0.4998, 0.5518], ["Ga", 0.9986, 0.8327, 0.5504], ["Ga", 0.9986, 0.3317, 0.5517], ["N", 0.0, 0.5, 0.5376], ["N", 0.1667, 0.8333, 0.5376], ["N", 0.0, 0.0, 0.5376], ["N", 0.1667, 0.3333, 0.5376], ["N", 0.3333, 0.6667, 0.5376], ["N", 0.3333, 0.1667, 0.5376], ["N", 0.5, 0.5, 0.5376], ["N", 0.6667, 0.8333, 0.5376], ["N", 0.5, 0.0, 0.5376], ["N", 0.6667, 0.3333, 0.5376], ["N", 0.8333, 0.6667, 0.5376], ["N", 0.8333, 0.1667, 0.5376], ["Ga", 0.0, 0.5, 0.4952], ["Ga", 0.1667, 0.8333, 0.4952], ["Ga", 0.0, 0.0, 0.4952], ["Ga", 0.1667, 0.3333, 0.4952], ["Ga", 0.3333, 0.6667, 0.4952], ["Ga", 0.3333, 0.1667, 0.4952], ["Ga", 0.5, 0.5, 0.4952], ["Ga", 0.6667, 0.8333, 0.4952], ["Ga", 0.5, 0.0, 0.4952], ["Ga", 0.6667, 0.3333, 0.4952], ["Ga", 0.8333, 0.6667, 0.4952], ["Ga", 0.8333, 0.1667, 0.4952], ["N", 0.1667, 0.6667, 0.4814], ["N", 0.3333, 1.0, 0.4814], ["N", 0.1667, 0.1667, 0.4814], ["N", 0.3333, 0.5, 0.4814], ["N", 0.5, 0.8333, 0.4814], ["N", 0.5, 0.3333, 0.4814], ["N", 0.6667, 0.6667, 0.4814], ["N", 0.8333, 1.0, 0.4814], ["N", 0.6667, 0.1667, 0.4814], ["N", 0.8333, 0.5, 0.4814], ["N", 0.0, 0.8333, 0.4814], ["N", 1.0, 0.3333, 0.4814], ["Ga", 0.1667, 0.6667, 0.439], ["Ga", 0.3333, 1.0, 0.439], ["Ga", 0.1667, 0.1667, 0.439], ["Ga", 0.3333, 0.5, 0.439], ["Ga", 0.5, 0.8333, 0.439], ["Ga", 0.5, 0.3333, 0.439], ["Ga", 0.6667, 0.6667, 0.439], ["Ga", 0.8333, 1.0, 0.439], ["Ga", 0.6667, 0.1667, 0.439], ["Ga", 0.8333, 0.5, 0.439], ["Ga", 0.0, 0.8333, 0.439], ["Ga", 1.0, 0.3333, 0.439], ["N", 0.0, 0.5, 0.4251], ["N", 0.1667, 0.8333, 0.4251], ["N", 0.0, 0.0, 0.4251], ["N", 0.1667, 0.3333, 0.4251], ["N", 0.3333, 0.6667, 0.4251], ["N", 0.3333, 0.1667, 0.4251], ["N", 0.5, 0.5, 0.4251], ["N", 0.6667, 0.8333, 0.4251], ["N", 0.5, 0.0, 0.4251], ["N", 0.6667, 0.3333, 0.4251], ["N", 0.8333, 0.6667, 0.4251], ["N", 0.8333, 0.1667, 0.4251], ["Ga", 0.0, 0.5, 0.3827], ["Ga", 0.1667, 0.8333, 0.3827], ["Ga", 0.0, 0.0, 0.3827], ["Ga", 0.1667, 0.3333, 0.3827], ["Ga", 0.3333, 0.6667, 0.3827], ["Ga", 0.3333, 0.1667, 0.3827], ["Ga", 0.5, 0.5, 0.3827], ["Ga", 0.6667, 0.8333, 0.3827], ["Ga", 0.5, 0.0, 0.3827], ["Ga", 0.6667, 0.3333, 0.3827], ["Ga", 0.8333, 0.6667, 0.3827], ["Ga", 0.8333, 0.1667, 0.3827], ["N", 0.1667, 0.6667, 0.3688], ["N", 0.3333, 1.0, 0.3688], ["N", 0.1667, 0.1667, 0.3688], ["N", 0.3333, 0.5, 0.3688], ["N", 0.5, 0.8333, 0.3688], ["N", 0.5, 0.3333, 0.3688], ["N", 0.6667, 0.6667, 0.3688], ["N", 0.8333, 1.0, 0.3688], ["N", 0.6667, 0.1667, 0.3688], ["N", 0.8333, 0.5, 0.3688], ["N", 0.0, 0.8333, 0.3688], ["N", 1.0, 0.3333, 0.3688], ["H", 0.3333, 1.0, 0.3468], ["H", 0.1667, 0.1667, 0.3468], ["H", 0.3333, 0.5, 0.3468], ["H", 0.5, 0.8333, 0.3468], ["H", 0.6667, 0.6667, 0.3468], ["H", 0.6667, 0.1667, 0.3468], ["H", 0.8333, 0.5, 0.3468], ["H", 0.0, 0.8333, 0.3468], ["H", 1.0, 0.3333, 0.3468], ["Ga", 0.0148, 0.5014, 0.0023], ["Ga", 0.1639, 0.8228, 0.9984], ["Ga", 0.0042, 0.0034, 0.0008], ["Ga", 0.1744, 0.3322, 0.0043], ["Ga", 0.3406, 0.6714, 0.9984], ["Ga", 0.3321, 0.1599, 0.9985], ["Ga", 0.5021, 0.5007, 0.0031], ["Ga", 0.6719, 0.8377, 0.9988], ["Ga", 0.4983, 0.0012, 0.0016], ["Ga", 0.6667, 0.3331, 0.9989], ["Ga", 0.8367, 0.6694, 0.9998], ["Ga", 0.8369, 0.1708, 0.9973], ["N", 0.1766, 0.6703, 0.0155], ["N", 0.3287, 0.994, 0.014], ["N", 0.1709, 0.1624, 0.0158], ["N", 0.3381, 0.5067, 0.0146], ["N", 0.5056, 0.8357, 0.0135], ["N", 0.4994, 0.3297, 0.0138], ["N", 0.6727, 0.6713, 0.0143], ["N", 0.8363, 0.0032, 0.0133], ["N", 0.6691, 0.1684, 0.0131], ["N", 0.8401, 0.5012, 0.0117], ["N", 0.003, 0.8341, 0.013], ["N", 0.0025, 0.3293, 0.0151], ["Ga", 0.1691, 0.6684, 0.0568], ["Ga", 0.3318, 0.9991, 0.0559], ["Ga", 0.1675, 0.1651, 0.0571], ["Ga", 0.334, 0.5022, 0.0567], ["Ga", 0.5006, 0.8331, 0.0559], ["Ga", 0.4992, 0.3315, 0.056], ["Ga", 0.6683, 0.6686, 0.0564], ["Ga", 0.8335, 0.0008, 0.0556], ["Ga", 0.6676, 0.167, 0.0557], ["Ga", 0.8339, 0.5001, 0.0555], ["Ga", 0.0011, 0.8338, 0.0558], ["Ga", 0.9992, 0.3317, 0.0567], ["N", 0.0, 0.5, 0.0701], ["N", 0.1667, 0.8333, 0.0701], ["N", 0.0, 0.0, 0.0701], ["N", 0.1667, 0.3333, 0.0701], ["N", 0.3333, 0.6667, 0.0701], ["N", 0.3333, 0.1667, 0.0701], ["N", 0.5, 0.5, 0.0701], ["N", 0.6667, 0.8333, 0.0701], ["N", 0.5, 0.0, 0.0701], ["N", 0.6667, 0.3333, 0.0701], ["N", 0.8333, 0.6667, 0.0701], ["N", 0.8333, 0.1667, 0.0701], ["Ga", 0.0, 0.5, 0.1125], ["Ga", 0.1667, 0.8333, 0.1125], ["Ga", 0.0, 0.0, 0.1125], ["Ga", 0.1667, 0.3333, 0.1125], ["Ga", 0.3333, 0.6667, 0.1125], ["Ga", 0.3333, 0.1667, 0.1125], ["Ga", 0.5, 0.5, 0.1125], ["Ga", 0.6667, 0.8333, 0.1125], ["Ga", 0.5, 0.0, 0.1125], ["Ga", 0.6667, 0.3333, 0.1125], ["Ga", 0.8333, 0.6667, 0.1125], ["Ga", 0.8333, 0.1667, 0.1125], ["N", 0.1667, 0.6667, 0.1264], ["N", 0.3333, 1.0, 0.1264], ["N", 0.1667, 0.1667, 0.1264], ["N", 0.3333, 0.5, 0.1264], ["N", 0.5, 0.8333, 0.1264], ["N", 0.5, 0.3333, 0.1264], ["N", 0.6667, 0.6667, 0.1264], ["N", 0.8333, 1.0, 0.1264], ["N", 0.6667, 0.1667, 0.1264], ["N", 0.8333, 0.5, 0.1264], ["N", 0.0, 0.8333, 0.1264], ["N", 1.0, 0.3333, 0.1264], ["Ga", 0.1667, 0.6667, 0.1688], ["Ga", 0.3333, 1.0, 0.1688], ["Ga", 0.1667, 0.1667, 0.1688], ["Ga", 0.3333, 0.5, 0.1688], ["Ga", 0.5, 0.8333, 0.1688], ["Ga", 0.5, 0.3333, 0.1688], ["Ga", 0.6667, 0.6667, 0.1688], ["Ga", 0.8333, 1.0, 0.1688], ["Ga", 0.6667, 0.1667, 0.1688], ["Ga", 0.8333, 0.5, 0.1688], ["Ga", 0.0, 0.8333, 0.1688], ["Ga", 1.0, 0.3333, 0.1688], ["N", 0.0, 0.5, 0.1826], ["N", 0.1667, 0.8333, 0.1826], ["N", 0.0, 0.0, 0.1826], ["N", 0.1667, 0.3333, 0.1826], ["N", 0.3333, 0.6667, 0.1826], ["N", 0.3333, 0.1667, 0.1826], ["N", 0.5, 0.5, 0.1826], ["N", 0.6667, 0.8333, 0.1826], ["N", 0.5, 0.0, 0.1826], ["N", 0.6667, 0.3333, 0.1826], ["N", 0.8333, 0.6667, 0.1826], ["N", 0.8333, 0.1667, 0.1826], ["Ga", 0.0, 0.5, 0.225], ["Ga", 0.1667, 0.8333, 0.225], ["Ga", 0.0, 0.0, 0.225], ["Ga", 0.1667, 0.3333, 0.225], ["Ga", 0.3333, 0.6667, 0.225], ["Ga", 0.3333, 0.1667, 0.225], ["Ga", 0.5, 0.5, 0.225], ["Ga", 0.6667, 0.8333, 0.225], ["Ga", 0.5, 0.0, 0.225], ["Ga", 0.6667, 0.3333, 0.225], ["Ga", 0.8333, 0.6667, 0.225], ["Ga", 0.8333, 0.1667, 0.225], ["N", 0.1667, 0.6667, 0.2389], ["N", 0.3333, 1.0, 0.2389], ["N", 0.1667, 0.1667, 0.2389], ["N", 0.3333, 0.5, 0.2389], ["N", 0.5, 0.8333, 0.2389], ["N", 0.5, 0.3333, 0.2389], ["N", 0.6667, 0.6667, 0.2389], ["N", 0.8333, 1.0, 0.2389], ["N", 0.6667, 0.1667, 0.2389], ["N", 0.8333, 0.5, 0.2389], ["N", 0.0, 0.8333, 0.2389], ["N", 1.0, 0.3333, 0.2389], ["H", 0.3333, 1.0, 0.261], ["H", 0.1667, 0.1667, 0.261], ["H", 0.3333, 0.5, 0.261], ["H", 0.5, 0.8333, 0.261], ["H", 0.6667, 0.6667, 0.261], ["H", 0.6667, 0.1667, 0.261], ["H", 0.8333, 0.5, 0.261], ["H", 0.0, 0.8333, 0.261], ["H", 1.0, 0.3333, 0.261], ["O", 0.8392, 0.3101, 0.7134], ["Lu", 0.286, 0.5312, 0.7273], ["Al", 0.5281, 0.2542, 0.8039], ["Al", 0.0005, 0.5133, 0.8922], ["Lu", 0.4614, 0.7201, 0.7949], ["O", 0.6279, 0.3428, 0.6473], ["Al", 0.4835, 0.3445, 0.665], ["O", 0.4854, 0.3286, 0.7017], ["N", 0.9335, 0.4494, 0.7644], ["O", 0.4671, 0.9826, 0.9619], ["O", 0.8286, 0.3639, 0.8787], ["N", 0.3248, 0.3603, 0.75], ["Al", 0.1798, 0.8386, 0.8818], ["Al", 0.146, 0.4749, 0.6617], ["O", 0.0384, 0.027, 0.7823], ["N", 0.3201, 0.9391, 0.9065], ["Lu", 0.7721, 0.2233, 0.7592], ["N", 0.0982, 0.726, 0.7951], ["Al", 0.9879, 0.6443, 0.6623], ["N", 0.2487, 0.5629, 0.7772], ["Al", 0.5322, 0.8842, 0.9432], ["O", 0.1035, 0.4206, 0.699], ["O", 0.0936, 0.6581, 0.8691], ["O", 0.5773, 0.7589, 0.7575], ["Al", 0.2015, 0.644, 0.9422], ["O", 0.0611, 0.2963, 0.8662], ["Al", 0.3371, 0.8225, 0.6651], ["O", 0.3711, 0.8724, 0.7014], ["O", 0.9233, 0.5313, 0.9247], ["O", 0.5362, 0.2738, 0.7656], ["Lu", 0.8534, 0.8743, 0.671], ["N", 0.185, 0.2521, 0.9108], ["Al", 0.6478, 0.3301, 0.8618], ["Al", 0.8491, 0.0145, 0.9434], ["N", 0.1515, 0.7847, 0.9565], ["O", 0.1527, 0.323, 0.6479], ["O", 0.8734, 0.6979, 0.6479], ["O", 0.9489, 0.1706, 0.7471], ["Al", 0.426, 0.0332, 0.762], ["O", 0.6624, 0.7812, 0.8798], ["O", 0.2539, 0.9054, 0.846], ["Al", 0.0651, 0.4555, 0.7907], ["O", 0.0996, 0.3082, 0.7966], ["N", 0.9357, 0.7479, 0.8396], ["O", 0.0051, 0.4765, 0.825], ["N", 0.6497, 0.8168, 0.6496], ["Al", 0.0467, 0.1423, 0.8833], ["Al", 0.1759, 0.1604, 0.9451], ["O", 0.325, 0.2064, 0.6483], ["N", 0.8891, 0.0184, 0.9049], ["O", 0.3844, 0.849, 0.7667], ["O", 0.6591, 0.5389, 0.7381], ["O", 0.3884, 0.4851, 0.8714], ["O", 0.1562, 0.7931, 0.6651], ["N", 0.1573, 0.5155, 0.9097], ["O", 0.4919, 0.5028, 0.6499], ["O", 0.9395, 0.7133, 0.7447], ["Al", 0.5747, 0.5981, 0.881], ["O", 0.0585, 0.0277, 0.8577], ["N", 0.9926, 0.4908, 0.6484], ["O", 0.2723, 0.0134, 0.7444], ["O", 0.9015, 0.562, 0.6963], ["Al", 0.7557, 0.6551, 0.8257], ["N", 0.678, 0.8453, 0.9557], ["O", 0.4588, 0.6603, 0.7014], ["O", 0.517, 0.8867, 0.8252], ["Lu", 0.8951, 0.8435, 0.8775], ["Al", 0.4877, 0.6564, 0.6642], ["Al", 0.2815, 0.4135, 0.7847], ["Lu", 0.0656, 0.3379, 0.9413], ["O", 0.3762, 0.7135, 0.9557], ["O", 0.1017, 0.5089, 0.9675], ["Al", 0.7152, 0.962, 0.8884], ["Lu", 0.7582, 0.748, 0.7617], ["Lu", 0.1683, 0.1343, 0.7413], ["O", 0.7692, 0.0426, 0.8549], ["N", 0.1573, 0.649, 0.7299], ["N", 0.0809, 0.101, 0.6978], ["N", 0.8041, 0.1133, 0.7992], ["O", 0.0236, 0.8046, 0.9044], ["N", 0.3148, 0.6448, 0.6511], ["N", 0.3184, 0.1333, 0.9567], ["O", 0.4063, 0.2698, 0.8257], ["O", 0.6869, 0.3126, 0.8245], ["O", 0.0278, 0.0149, 0.6429], ["Al", 0.0378, 0.6522, 0.8321], ["O", 0.5278, 0.5178, 0.9642], ["Al", 0.2128, 0.7075, 0.7678], ["Lu", 0.8693, 0.2619, 0.8395], ["O", 0.5332, 0.1131, 0.858], ["Al", 0.154, 0.1632, 0.6621], ["Al", 0.7048, 0.9559, 0.8218], ["O", 0.8331, 0.6918, 0.9584], ["Al", 0.5013, 0.3748, 0.739], ["N", 0.6118, 0.0107, 0.9117], ["Al", 0.3053, 0.9632, 0.9447], ["Al", 0.4302, 0.9826, 0.8327], ["Al", 0.9305, 0.6117, 0.7754], ["Al", 0.6562, 0.9878, 0.6615], ["O", 0.8049, 0.7747, 0.7098], ["Lu", 0.9308, 0.175, 0.7016], ["N", 0.6326, 0.5145, 0.8528], ["N", 0.49, 0.9712, 0.6492], ["Al", 0.9892, 0.485, 0.7241], ["O", 0.705, 0.7915, 0.8128], ["O", 0.5678, 0.2614, 0.9007], ["Lu", 0.745, 0.2681, 0.927], ["N", 0.8129, 0.16, 0.6521], ["Lu", 0.5384, 0.875, 0.7251], ["Lu", 0.1753, 0.8382, 0.7145], ["Lu", 0.7884, 0.3296, 0.6698], ["Al", 0.4481, 0.4307, 0.8387], ["Al", 0.9664, 0.1385, 0.7841], ["O", 0.6473, 0.3258, 0.9588], ["Lu", 0.1054, 0.9388, 0.8187], ["Al", 0.8101, 0.6246, 0.7174], ["O", 0.7217, 0.9846, 0.6976], ["N", 0.8501, 0.1802, 0.9559], ["Al", 0.2167, 0.4104, 0.8877], ["O", 0.4324, 0.0664, 0.8003], ["O", 0.618, 0.5672, 0.915], ["O", 0.2058, 0.3119, 0.9661], ["O", 0.7791, 0.6057, 0.7911], ["O", 0.0076, 0.0293, 0.96], ["Al", 0.6636, 0.6679, 0.9471], ["Lu", 0.4905, 0.345, 0.9355], ["Al", 0.9768, 0.7049, 0.937], ["O", 0.4165, 0.5122, 0.8099], ["O", 0.5801, 0.071, 0.7435], ["Al", 0.4922, 0.0621, 0.8941]]}, "definitions": "The barrier for holes is the channel's valence edge less the insulator's, and that for electrons is the insulator's conduction edge less the channel's. By our own rule, the glass's valence edge passes over one filled level for every 20 anions, which in oxides usually puts it 0.2 to 0.7 eV under the highest, and with nitrogen can put it further. Its conduction edge passes over up to as many empty levels that are spread over fewer than ten atoms.", "run_times": ["r²SCAN and HSE06 on the channel's crystal (4 atoms): 11 s on 16 vCPUs (Intel Xeon).", "melt, quench and vibrations of the glass with PET-MAD, 6 runs (122 atoms): 2,186 to 2,506 s each on 4 vCPUs (AMD EPYC).", "r²SCAN relaxation of the glass in the DFT code, 6 runs (122 atoms): 172 to 627 s each on 16 vCPUs (AMD EPYC, Intel Xeon).", "levels of the glass in the DFT code, once with HSE06 and twice with dielectric-dependent PBE0, 6 runs (122 atoms): 349 to 1,101 s each on 16 vCPUs (AMD EPYC, Intel Xeon).", "melt and quench of the insulator on the channel with PET-MAD, 10 runs (298 atoms): 1,158 to 2,113 s each on 16 vCPUs (AMD EPYC).", "r²SCAN relaxation of the stack in the DFT code, 10 runs (388 atoms): 337 to 1,440 s each on 16 vCPUs (AMD EPYC, Intel Xeon)."]}